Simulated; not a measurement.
{"formula": "Mo2NiP3", "space_group": "C2/m", "property": "optical response and colour of a metal", "method": {"name": "r²SCAN", "program": "dft", "known_error": "In our tests on 21 metals, its reflectance near 633 nm missed the measured one by 4 percentage points in the median, but by 19 to 28 in copper, TiN and AuAl₂, and in an earlier test by 38 in VN."}, "notes": ["The spectrum is that of independent particles, without local fields or spin–orbit coupling. The free electrons' damping isn't calculated, but taken as 0.1 eV. The transitions between bands are smeared by 0.1 eV, and their lifetimes, which would smooth peaks and dips, are left out.", "A reflectance is a flat surface's at normal incidence, and the colour is that of its mirror reflection in daylight. They and ε are means over polarisations. The film is free-standing and has that mean ε, and the sunlight is AM1.5G. The sphere is far smaller than the wavelength, and a value for a range is a mean over photon energy.", "The lowest plasmon is taken as the first energy at which ε₁ rises through zero with an ε₂ under 2, or under 5 if that zero is sharp. The strongest peak of energy loss can lie far higher. Over 8 eV ε₁ often grazes zero, so the plasmon can be many eV wide, and another zero could have counted. Its energy hasn't been tested against measurement."], "values": {"unscreened_plasma_energy_of_free_electrons_eV": 2.53, "least_unscreened_plasma_energy_over_polarisations_eV": 2.26, "polarisation_of_plasmon_and_onset": "in the direction in which the crystal conducts best", "lowest_plasmon_eV": 22.14, "interband_onset_eV": null, "reflectance_percent": {"450 nm": 48, "550 nm": 53, "633 nm": 52, "650 nm": 53}, "permittivity_at_633_nm": {"ε1": 6.7, "ε2": 23}, "interband_ε2": {"0.5 eV": 63, "0.75 eV": 40, "1 eV": 34, "1.25 eV": 26, "1.5 eV": 23, "2 eV": 22, "3 eV": 15, "5 eV": 13}, "colour_CIELAB": {"L*": 77, "a*": -1, "b*": 4, "C*": 5}, "sunlight_absorbed_by_an_opaque_piece_percent": 46, "daylight_through_a_10_nm_film_percent": 20, "width_of_hyperbolic_range_eV": 0.0, "absorption_of_a_small_sphere_in_water_um2_per_um3": {"400 to 700 nm": 12, "700 to 1350 nm": 4.5}, "mean_interband_ε2_from_800_to_2500_nm": 34}, "structure": {"cell": {"a": 12.622, "b": 3.261, "c": 8.465, "beta": 105.25}, "sites": [["Mo", "4i", 0.1741, 0, 0.8717], ["Mo", "4i", 0.3238, 0, 0.6324], ["Ni", "2a", 0, 0, 0], ["Ni", "2d", 0, 0.5, 0.5], ["P", "4i", 0.0196, 0, 0.3085], ["P", "4i", 0.3173, 0, 0.3469], ["P", "4i", 0.3734, 0, 0.9398]], "relaxed_in": "r²SCAN", "starting_structure": "a calculated one from the Alexandria database"}, "ground_state": {"method": "r²SCAN", "program": "dft", "energy_above_hull_meV_per_atom": 74, "magnetic_order": "none"}, "notes_on_the_results": {"notes": ["The free electrons' plasma energy is 2.53 eV (2.8 at 29° from a, 2.5 at 45° from c and 2.3 along b). The plasmon is given for light polarised in the direction in which the crystal conducts best. That polarisation's ε₁ first rises through zero at 0.85 eV, but with an ε₂ of 41 that is too damped to count as a plasmon. The lowest zero that is sharp, or has little loss, is the plasmon at 22.14 eV.", "For light polarised in the direction in which the crystal conducts best, the ε₂ of the transitions between bands is already over 1 at 0.3 eV, the lowest energy that is looked at, so no onset is given. A clear window, in which it stays under 1 just above the plasmon, is looked for only where the plasmon lies under 5 eV.", "At 633 nm, depending on the polarisation, the reflectance runs from 50 to 54%, a contrast of 4 points.", "The absorption of a small sphere of it in water has no strong, clear peak between 0.5 and 5 eV, but rises to 34 μm² per μm³ by 5 eV. The sphere's plasmon needs ε₁ near −3.5 and a small ε₂.", "From 0.40 eV to 1.37 eV, ε₁ is negative for one polarisation and positive for another, and that is the widest of several such stretches. But to count as hyperbolic it has to be larger in size than ε₂ in both, and no such range is 0.05 eV wide. Within that stretch it comes nearest at 0.67 eV, where ε is −15 + 52i at 17° from a and 11 + 39i at 32° from c."]}, "run_times": {"this_property": ["r²SCAN single point with independent-particle optics (12 atoms, 400 k-points, 145 bands, k·p interpolation between the k-points): 53 s on 16 vCPUs (AMD EPYC)."]}}